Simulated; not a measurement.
{"formula": "BaInGa2Ge", "space_group": "Imm2", "property": "Bader charges", "method": {"name": "r²SCAN, with Bader's analysis of the density", "program": "our DFT code", "known_error": "In our tests on over 100 crystals, our DFT code's and VASP's mean charges of an element differed by 0.01 e in the median, and by about 0.3 e at most, in perchlorates, where our DFT code's match a calculation with all the electrons."}, "notes": ["Sites are numbered by element in the order of the structure's list, and are given only where an element's atoms differ by 0.05 e or more.", "A Bader charge is not an oxidation state: in a salt it's usually smaller, and in an alloy it also counts how the atoms share the space.", "Our own script averages the atoms' charges, and gives any maximum of the density on a bond between two like atoms of a non-metal or metalloid to those atoms.", "Electrons between the atoms, as in an electride, count as an atom's unless the density has a maximum there."], "values": {"mean_charges_e": {"Ba": 1.26, "In": 0.01, "Ga": -0.25, "Ge": -0.75}, "charges_of_unlike_sites_e": {"Ga1": -0.32, "Ga2": -0.19}, "mean_basin_volumes_Å3": {"Ba": 27.2, "In": 24.8, "Ga": 22.5, "Ge": 26.4}}, "structure": {"cell": {"a": 4.752, "b": 4.917, "c": 10.558}, "sites": [["Ba", "2a", 0, 0, 0], ["In", "2b", 0, 0.5, 0.2482], ["Ga", "2a", 0, 0, 0.3683], ["Ga", "2b", 0, 0.5, 0.7426], ["Ge", "2a", 0, 0, 0.6111]], "relaxed_in": "r²SCAN", "starting_structure": "a calculated one from the Alexandria database"}, "ground_state": {"method": "r²SCAN", "program": "our DFT code", "energy_above_hull_meV_per_atom": 71, "magnetic_order": "none"}, "run_times": {"this_property": ["Our DFT code, r²SCAN single point with Bader charges (5 atoms, 768 k-points): 36 s on 4 vCPUs (AMD EPYC)."]}}